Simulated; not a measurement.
{"title": "The residual resistivity of Ni2Al3 (D513) with Ni on sites of Al, 3.0 for each 100 of all its sites, which is 5% of its Al sites", "composition, at.%": {"Al": 57.0, "Ni": 43.0}, "the perfect crystal": "Ni2Al3 (D513), P-3m1 (164)", "series": ["The residual resistivity of Ni2Al3 (D513) with Ni on sites of Al", "The residual resistivity of Ni2Al3 (D513) with defects, about 3 for each 100 of all the crystal's sites", "The residual resistivity of aluminides with the other element on sites of Al, about 3 for each 100 of all the crystal's sites"], "method": "The Kubo–Greenwood formula, summed by our own script on the levels and velocities of plane-wave PAW DFT in VASP 6.6.1, in r²SCAN, PBEsol and LDA, all on structures that PBEsol relaxed at 400 eV on 2×2×2 k-points. Each method has one self-consistent run on each cell, on 8 other inequivalent k-points, at 400 eV, with a Gaussian smearing of 0.1 eV and the PBE PAW datasets Al and Ni. These cells have no spin, since PBEsol, begun with parallel moments, had kept none over 0.15 μB by the end of its relaxation, though its iterations can lose weak ones. A periodic cell conducts perfectly by itself, so each one's conductivity, as a mean over directions, was summed with an added scattering rate η of 0.1 to 0.5 eV (a Lorentzian's half width), and fitted to 1/(ρ + aη) + cη. The result is the cells' mean ρ, and the extrapolation is our own. The atoms are at rest, so it leaves out phonons, as well as grain boundaries, surfaces, spin–orbit coupling and localisation beyond the cell.", "structures found by": "Three supercells of different shapes each had 120 Al and 80 Ni sites. In each, 6 random Al atoms were replaced by Ni. Each cell was shaken and relaxed on the learned potential PET-MAD, and PBEsol then relaxed its atoms and its cell. The disorder is frozen in, and wasn't annealed. We didn't calculate whether the crystal would hold so much, or would hold it in this form, so a real film may instead have other defects, clusters or a second phase.", "our tests": "We compared about 680 of our results with about 3 defects for each 100 sites, in PBEsol, with the dilute limit by another method and program, which they needn't match exactly. In hosts with ample carriers, about 530 defects with no spin gave a median of 0.99 times that limit, with four fifths between 0.78 and 1.22 times, and all between 0.3 and 2.5. Another 70 weak scatterers, whose limit is under 5 µΩ·cm, gave 0.8 to 2.3 times, and 34 that were run with spin 0.2 to 1.9. In semimetals and other hosts with few carriers, 46 gave 0.1 to 3.3 times. That leaves out the cases that we call unresolved and ten whose guests lay in another place, and no larger amount was compared. The functionals share these errors, so their spread is no bound on them.", "lab check": "This method narrowly passed its lab check on crystals. r²SCAN (or PBEsol, for three with moments) was off by a factor of 1.32 on average, where our limit for passing is 1.35, against the measured residual resistivities of 21 crystals with 2 to 26% of vacancies or solutes. It gave 0.6 to 1.3 times the measured value, but 3.5 times for one nitride whose perfect crystal is unstable. It put in the right order all ten pairs that differ only in amount, and whose measured values differ by over 20%. None had interstitials or exchanged atoms, and none was of NiAl, TiN, Ru, Mo, Rh or Ir.", "doubts": ["Some of these results are doubtful; see the notes after them."], "results": {"r²SCAN": {"the residual resistivity, in µΩ·cm": 41.7, "the same from each cell alone, µΩ·cm": [39.6, 29.7, 55.9], "the same from η of 0.2 to 0.6 eV, µΩ·cm": 44.3, "the same for the perfect crystal, which should give zero, µΩ·cm": 0.9, "states at the Fermi level, per eV and atom": 0.33, "the perfect crystal's states there": 0.25}, "PBEsol": {"the residual resistivity, in µΩ·cm": 37.8, "the same from each cell alone, µΩ·cm": [36.7, 27.6, 49.1], "the same from η of 0.2 to 0.6 eV, µΩ·cm": 40.6, "the same for the perfect crystal, which should give zero, µΩ·cm": 1.0, "states at the Fermi level, per eV and atom": 0.36, "the perfect crystal's states there": 0.28}, "LDA": {"the residual resistivity, in µΩ·cm": 36.8, "the same from each cell alone, µΩ·cm": [36.0, 26.9, 47.7], "the same from η of 0.2 to 0.6 eV, µΩ·cm": 39.6, "the same for the perfect crystal, which should give zero, µΩ·cm": 1.0, "states at the Fermi level, per eV and atom": 0.35, "the perfect crystal's states there": 0.28}}, "the methods' range, as % of their mean": 13, "the resistivity over the number of defects for each 100 of all the sites, µΩ·cm": {"r²SCAN": 14, "PBEsol": 13, "LDA": 12}, "each element's rough share of the states at the Fermi level within the atoms' spheres, in r²SCAN, %": {"Al": 12, "Ni": 88}, "the relaxed cells, in PBEsol": {"density, g/cm³": 5.04, "the perfect crystal's density, g/cm³": 4.89, "swelling over the perfect crystal with as many sites, % by volume (unsure by 0.5 points or more)": -0.5, "the largest principal strain of any cell against the perfect crystal, at equal volumes, % (unsure by up to 2 points)": 0.2, "rms move of the atoms from their sites, Å": 0.07, "shortest and typical distance from an atom of the first element to the nearest of the second, Å": {"Ni–Ni": [2.37, 2.67], "Ni–Al": [2.31, 2.4], "Al–Al": [2.67, 2.71]}}, "the first cell": {"vectors, Å": [[-5.987, 10.365, 4.863], [11.972, 6.912, -0.006], [-1.986, 3.454, -14.575]], "atoms, Å": [["Al", 0.0, 0.01, 0.0], ["Al", -1.99, 5.75, -11.43], ["Al", 0.01, 4.59, -12.87], ["Al", 9.98, 10.37, -9.74], ["Al", -1.96, 5.78, -6.59], ["Al", 0.0, 4.58, -8.0], ["Al", -1.95, 3.48, -4.73], ["Al", -1.9, 5.71, -1.75], ["Al", 9.97, 10.36, 0.02], ["Al", -3.89, 9.26, -11.39], ["Al", -1.98, 8.05, -12.85], ["Al", -3.98, 6.92, -9.74], ["Al", -4.0, 9.2, -6.56], ["Al", -1.98, 8.16, -8.03], ["Al", 7.98, 13.82, -4.92], ["Al", -4.05, 9.19, -1.66], ["Al", -2.02, 8.08, -3.14], ["Al", -4.12, 9.13, 3.12], ["Al", -2.1, 8.03, 1.68], ["Al", 5.99, 17.26, -9.68], ["Al", -5.95, 12.65, -6.58], ["Al", -3.9, 11.47, -8.04], ["Al", 5.99, 17.27, -4.87], ["Al", 0.01, 2.23, -6.56], ["Al", -3.97, 11.5, -3.15], ["Al", 0.0, 2.47, -1.77], ["Al", -4.09, 11.44, 1.7], ["Al", 1.96, 3.47, -4.71], ["Al", 1.86, 5.68, -1.77], ["Al", 4.0, 4.63, -3.14], ["Al", 1.99, 3.45, 0.02], ["Al", -0.05, 9.27, -11.4], ["Al", 1.99, 8.09, -12.86], ["Al", 0.01, 6.91, -9.71], ["Al", 0.04, 9.19, -6.56], ["Al", 2.02, 8.04, -8.0], ["Al", 0.01, 6.86, -4.71], ["Al", -0.01, 9.19, -1.71], ["Al", 2.03, 8.06, -3.14], ["Al", 0.0, 6.92, 0.04], ["Al", -0.02, 9.08, 3.16], ["Al", 2.03, 8.08, 1.7], ["Al", -1.99, 12.69, -6.56], ["Al", -0.09, 11.48, -8.03], ["Al", -1.98, 10.36, -4.87], ["Al", -2.02, 12.67, -1.7], ["Al", 0.0, 11.52, -3.14], ["Al", -2.01, 10.35, 0.0], ["Al", -2.04, 12.66, 3.13], ["Al", -0.01, 11.48, 1.73], ["Al", -4.0, 13.82, -9.77], ["Al", 2.0, 5.77, -11.44], ["Al", -2.0, 14.97, -8.02], ["Al", -3.98, 13.81, -4.85], ["Al", 1.98, 5.74, -6.58], ["Al", -1.98, 14.97, -3.14], ["Al", 5.97, 3.46, -0.03], ["Al", 3.99, 9.23, -11.44], ["Al", 5.98, 8.07, -12.87], ["Al", 3.99, 6.91, -9.73], ["Al", 3.99, 9.37, -6.63], ["Al", 5.99, 8.05, -8.0], ["Al", 4.0, 6.92, -4.91], ["Al", 4.0, 9.23, -1.72], ["Al", 6.0, 8.06, -3.15], ["Al", 3.99, 6.91, -0.05], ["Al", 2.02, 12.65, -11.43], ["Al", 4.01, 11.52, -12.88], ["Al", 2.05, 10.39, -9.56], ["Al", 2.1, 12.56, -6.63], ["Al", 2.0, 10.36, -4.81], ["Al", 2.0, 12.68, -1.71], ["Al", 4.03, 11.54, -3.12], ["Al", 2.0, 10.36, -0.01], ["Al", 2.0, 12.67, 3.14], ["Al", 4.01, 11.5, 1.72], ["Al", 0.0, 13.82, -9.75], ["Al", 0.0, 16.13, -6.57], ["Al", 1.98, 14.95, -8.0], ["Al", 0.02, 13.81, -4.88], ["Al", 6.0, 5.74, -6.57], ["Al", 2.02, 14.99, -3.14], ["Al", 0.0, 13.82, 0.01], ["Al", 5.99, 5.76, -1.72], ["Al", 1.99, 14.99, 1.71], ["Al", 8.0, 6.91, -4.88], ["Al", 8.03, 9.23, -1.74], ["Al", 10.07, 7.99, -3.17], ["Al", 8.0, 6.91, -0.06], ["Al", 5.98, 12.7, -11.46], ["Al", 7.98, 11.52, -12.88], ["Al", 5.95, 10.4, -9.58], ["Al", 5.86, 12.59, -6.64], ["Al", 8.01, 11.55, -8.01], ["Al", 6.01, 10.36, -4.84], ["Al", 6.06, 12.72, -1.69], ["Al", 7.98, 11.53, -3.16], ["Al", 6.01, 10.38, -0.02], ["Al", 5.97, 12.81, 3.11], ["Al", 8.0, 11.63, 1.69], ["Al", 4.0, 13.78, -9.6], ["Al", 3.99, 16.11, -6.58], ["Al", 6.01, 14.97, -8.01], ["Al", 3.99, 13.82, -4.85], ["Al", 4.07, 16.17, -1.69], ["Al", 5.98, 14.97, -3.16], ["Al", 4.02, 13.84, 0.11], ["Al", 4.11, 16.02, 3.1], ["Al", 1.99, 17.26, -9.67], ["Al", 7.96, 9.23, -11.43], ["Al", 3.99, 18.43, -7.98], ["Al", 1.99, 17.28, -4.87], ["Al", 8.0, 9.23, -6.58], ["Al", 3.98, 18.44, -3.16], ["Ni", 0.0, 2.3, 0.7], ["Ni", 0.01, 4.6, -10.43], ["Ni", -1.98, 5.77, -9.01], ["Ni", 0.0, 4.6, -5.58], ["Ni", -0.01, 4.61, -3.14], ["Ni", -2.02, 5.78, -4.17], ["Ni", 0.0, 4.61, -0.65], ["Ni", -1.99, 5.76, 0.71], ["Ni", -1.98, 8.05, -10.43], ["Ni", -3.98, 9.21, -9.0], ["Ni", -1.97, 8.06, -5.57], ["Ni", -4.0, 9.21, -4.14], ["Ni", -2.01, 8.04, -0.73], ["Ni", 7.95, 13.84, 0.04], ["Ni", -4.01, 9.21, 0.71], ["Ni", -4.03, 11.51, -10.44], ["Ni", -5.97, 12.67, -9.01], ["Ni", -3.97, 11.51, -5.58], ["Ni", -5.98, 12.65, -4.15], ["Ni", -3.99, 11.52, -0.71], ["Ni", 5.99, 17.25, 0.01], ["Ni", 0.0, 2.28, -4.17], ["Ni", -4.02, 11.51, 4.13], ["Ni", 2.03, 5.77, -4.17], ["Ni", 3.97, 4.61, -0.72], ["Ni", 2.0, 5.77, 0.7], ["Ni", 2.0, 8.08, -10.43], ["Ni", 0.02, 9.21, -9.01], ["Ni", 2.0, 8.06, -5.56], ["Ni", 0.0, 9.2, -4.15], ["Ni", 1.99, 8.05, -0.72], ["Ni", -0.01, 9.21, 0.72], ["Ni", 0.03, 11.52, -10.43], ["Ni", -1.99, 10.37, -9.73], ["Ni", -2.0, 12.68, -9.02], ["Ni", 0.02, 11.51, -5.58], ["Ni", -1.99, 12.67, -4.15], ["Ni", -0.01, 11.51, -0.7], ["Ni", -2.0, 12.66, 0.71], ["Ni", -2.0, 14.97, -10.44], ["Ni", 2.0, 5.75, -13.88], ["Ni", -1.99, 14.98, -5.57], ["Ni", 2.0, 5.75, -9.01], ["Ni", 3.98, 4.6, -5.57], ["Ni", 5.99, 5.76, 0.69], ["Ni", 5.99, 8.08, -10.43], ["Ni", 4.0, 9.18, -9.03], ["Ni", 5.99, 8.07, -5.58], ["Ni", 4.01, 9.21, -4.16], ["Ni", 6.0, 8.07, -0.72], ["Ni", 4.0, 9.22, 0.69], ["Ni", 4.0, 11.52, -10.44], ["Ni", 3.99, 11.52, -8.0], ["Ni", 1.97, 12.69, -9.03], ["Ni", 4.0, 11.52, -5.49], ["Ni", 2.0, 12.67, -4.15], ["Ni", 4.0, 11.53, -0.71], ["Ni", 2.0, 12.66, 0.71], ["Ni", 2.02, 14.97, -10.43], ["Ni", -0.01, 16.12, -9.01], ["Ni", 2.0, 14.96, -5.57], ["Ni", 0.0, 16.11, -4.15], ["Ni", 2.01, 14.97, -0.71], ["Ni", 5.99, 5.76, -4.16], ["Ni", 2.01, 14.97, 4.14], ["Ni", 8.0, 9.21, -4.16], ["Ni", 10.0, 8.06, -0.74], ["Ni", 7.99, 9.22, 0.69], ["Ni", 7.97, 11.52, -10.43], ["Ni", 6.01, 12.69, -9.04], ["Ni", 7.99, 11.52, -5.58], ["Ni", 6.0, 12.68, -4.16], ["Ni", 8.02, 11.55, -0.72], ["Ni", 5.99, 12.66, 0.71], ["Ni", 5.97, 14.99, -10.45], ["Ni", 3.99, 16.11, -9.01], ["Ni", 5.98, 14.96, -5.58], ["Ni", 4.0, 16.13, -4.15], ["Ni", 5.99, 14.97, -0.7], ["Ni", 6.01, 14.98, 1.7], ["Ni", 3.99, 16.13, 0.7], ["Ni", 3.99, 18.42, -10.35], ["Ni", 7.98, 9.22, -13.88], ["Ni", 3.99, 18.43, -5.57], ["Ni", 7.98, 9.22, -9.02], ["Ni", 9.98, 8.08, -5.58]]}, "notes_on_the_results": {"doubts": ["In r²SCAN, PBEsol and LDA the cells differ so much that the value is over 15% unsure."]}, "run_times": ["relaxations with the learned potential PET-MAD, and not DFT, 4 runs (200 atoms): 23 to 92 s each on 4 vCPUs (AMD EPYC, Intel Xeon).", "PBEsol test for moments, in VASP, 4 runs (200 atoms): 869 to 2,742 s each on 32 vCPUs (AMD EPYC, Intel Xeon).", "PBEsol relaxation, in VASP, 5 runs (200 atoms): 1,099 to 4,512 s each on 32 vCPUs (AMD EPYC).", "r²SCAN single point with optical matrix elements, in VASP, 6 runs (200 atoms): 2,274 to 3,762 s each on 32 vCPUs (AMD EPYC, Intel Xeon).", "PBEsol single point with optical matrix elements, in VASP, 6 runs (200 atoms): 1,544 to 2,934 s each on 32 vCPUs (AMD EPYC, Intel Xeon).", "LDA single point with optical matrix elements, in VASP, 6 runs (200 atoms): 1,010 to 2,830 s each on 32 vCPUs (AMD EPYC, Intel Xeon)."]}